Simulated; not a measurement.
{"material": "amorphous Hf₆₄Al₃₆ oxynitride with 21% N", "nominal_atomic_percent": {"Al": 13.6, "Hf": 24.18, "N": 13.07, "O": 49.16}, "how_its_cells_were_made": "The learned potential PET-MAD-S 1.6 cooled 6 melts of about 99 atoms (starting temperature 4100 to 4400 K) at 89 to 280 K/ps, with its pressure corrected to DFT's, to 45% of their starting temperature, and then to 300 K in a few ps. VASP, in r²SCAN+rVV10 without spin, then relaxed each glass's atoms and volume at 0 K. Springs kept the hot anions from pairing. So fast a quench leaves more disorder than a real glass has, and the composition may really crystallise or unmix.", "cells": 6, "density": {"method": "The volume that VASP's r²SCAN+rVV10 gave after the learned potential's quench.", "known_error": "It was 4% from the measured density (root mean square) in 45 oxide glasses and dense films.", "g_per_cm3": 7.88}, "thermal_conductivity": {"method": "Calculated by the harmonic theory of Allen and Feldman, in r²SCAN+rVV10 without spin, by our plane-wave PAW DFT code. That relaxed each cell's atoms again at its volume, to 0.003 eV/Å, and found its force constants by perturbation theory, at 500 eV and Γ. They were interpolated to 4×4×4 wavevectors, with the long-ranged forces of the Born charges. A mode's diffusivity sums its couplings to the others by the heat flux, and we gave that sum's delta function a Gaussian's standard deviation of 1.2 to 1.3 meV, which is four spacings of the lower half of the modes. The modes have Bose–Einstein statistics, and the structure is frozen at every temperature. Anharmonicity, the long free paths of sound waves, any electrons' heat and a film's interfaces are left out.", "known_error": "It usually reads low, and it failed its check on films. For about 55 bulk oxide glasses at room temperature, it gave a median 0.8 of the measured value, and 0.65 to 1.1 for eight in ten. About a quarter of those were measured as diffusivities, which we multiplied by our own heat capacities. For 19 oxide and nitride films the median was 0.8 too, but that range was 0.5 to 1.6, and it predicted the changes between one laboratory's films no better than assuming none. In–Zn and In–Ga–Zn oxides read 0.45 to 0.75, and no oxide of Hf or Zr could be checked. Other temperatures are nearly unchecked, and the cold values can be much lower still, as Si₃N₄'s was at 100 K.", "numerical_tests": "In tests on three to fourteen oxide cells each, other k-points, a higher cutoff or HSE06 moved the value at 300 K by under 2%. Twice the atoms moved Al₂O₃'s by 2%, and SiO₂'s by −1 ± 8%. VASP's force constants, with our own sum, agreed within 3% in two cells.", "at_300_k_w_per_m_k": 0.821, "its_standard_error_over_the_cells": 0.01, "by_cell_at_300_k_w_per_m_k": {"1": 0.828, "2": 0.846, "3": 0.786, "4": 0.787, "5": 0.823, "6": 0.855}, "thermal_diffusivity_at_300_k_mm2_per_s": 0.329, "by_temperature_w_per_m_k": {"100 K": 0.371, "150 K": 0.528, "200 K": 0.654, "250 K": 0.75, "300 K": 0.821, "400 K": 0.913, "500 K": 0.966, "600 K": 0.998}}, "minimum_thermal_conductivity": {"method": "Cahill and Pohl's formula, for comparison, with the speeds of sound from Voigt's averages of VASP's r²SCAN+rVV10 elastic constants. For those a learned potential proposed how the ions follow a strain.", "known_error": "For about 75 oxides and nitrides, the value at 300 K was a median 1.0 times the measured one, and 0.7 to 1.6 for eight in ten. Such cells' Young's moduli average about a fifth under the measured ones, so the speeds are probably a tenth low.", "longitudinal_and_transverse_speeds_km_per_s": [5.32, 2.76], "at_300_k_w_per_m_k": 1.0, "at_high_temperature_w_per_m_k": 1.2}, "thermodynamics": {"method": "Our harmonic sums over the same r²SCAN+rVV10 modes of our DFT code, at constant volume.", "known_error": "They weren't checked against measurements. They leave out anharmonicity, expansion, the glass transition and the configurational entropy.", "heat_capacity_j_per_g_k": {"100 K": 0.123, "150 K": 0.187, "200 K": 0.241, "250 K": 0.284, "300 K": 0.316, "400 K": 0.359, "500 K": 0.384, "600 K": 0.399}, "vibrational_entropy_at_300_k_j_per_k_and_mole_of_atoms": 18.2, "zero_point_energy_mev_per_atom": 75.3}, "vibrations": {"method": "Our sums over the same harmonic r²SCAN+rVV10 modes and Allen–Feldman diffusivities of our DFT code, with the cells pooled. A participation ratio is 1 where all atoms share a mode's energy equally.", "known_error": "They weren't checked against measurements. In four cells of various glasses, VASP's wavenumbers agreed within about 5 cm⁻¹ (root mean square). So small a cell describes the lowest band poorly, and overstates a localised mode's participation ratio.", "columns": ["per cent of the modes", "their mean diffusivity in mm²/s", "per cent of the conductivity at 300 K", "their mean participation ratio at Γ", "per cent of the infrared intensity at Γ, by the Born charges of every cell"], "by_wavenumber_per_cm": {"0 to 50": [1.4, 0.935, 5.5, 0.14, 0.1], "50 to 100": [6.9, 0.47, 13.5, 0.19, 0.7], "100 to 150": [9.1, 0.347, 12.9, 0.22, 1.2], "150 to 200": [7.8, 0.314, 9.7, 0.3, 2.5], "200 to 250": [6.9, 0.287, 7.6, 0.37, 5.4], "250 to 300": [6.5, 0.308, 7.3, 0.37, 6.7], "300 to 350": [6.2, 0.31, 6.7, 0.36, 8.5], "350 to 400": [6.9, 0.308, 6.9, 0.36, 9.1], "400 to 450": [6.7, 0.313, 6.4, 0.35, 10.1], "450 to 500": [6.6, 0.303, 5.6, 0.35, 9.8], "500 to 550": [6.2, 0.287, 4.6, 0.32, 10.7], "550 to 600": [5.8, 0.269, 3.6, 0.29, 9.8], "600 to 650": [4.9, 0.269, 2.8, 0.29, 8.0], "650 to 700": [4.5, 0.287, 2.4, 0.29, 5.4], "700 to 750": [4.0, 0.268, 1.8, 0.25, 3.3], "750 to 800": [4.0, 0.24, 1.4, 0.22, 3.2], "800 to 850": [3.1, 0.196, 0.8, 0.16, 2.9], "850 to 900": [1.9, 0.161, 0.3, 0.07, 1.9], "900 to 950": [0.6, 0.068, 0.0, 0.05, 0.4], "950 to 1000": [0.1, 0.023, 0.0, 0.02, 0.1]}}, "dielectric_response": {"method": "Perturbation theory in r²SCAN+rVV10 by our DFT code, on a shifted 2×2×2 mesh, with the ions' part from the harmonic modes at Γ. One soft mode can dominate that part in a cell, so these are medians over every cell.", "known_error": "These weren't themselves checked against measurements. In 356 oxide cells both constants were a median 2% above those of a method in VASP, whose static constant erred by about 25% against measured oxides. That one was 1.6 to 1.8 times too high for five of nine films with much La or Zr, and only 0.4 to 0.6 of the four highest measured constants, those of Nb₂O₅, SrTa₂O₆, LaLuO₃ and a bismuth borate.", "electronic_dielectric_constant": 4.47, "static_dielectric_constant": 18.5, "mean_born_charges_e": {"Al": 2.96, "Hf": 4.75, "N": -2.91, "O": -2.39}}, "notes_on_the_results": {"remarks": ["1 of the 6 melts showed Bragg peaks at first, and ended amorphous only when cooled again, faster."]}, "run_times": ["r²SCAN+rVV10 relaxation, perturbation theory with a field and Allen–Feldman sums in our DFT code, 6 runs (98 to 103 atoms): 632 to 792 s each on 16 vCPUs (AMD EPYC)."]}